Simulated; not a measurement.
{"formula": "BaCuF6", "space_group": "P-1", "property": "band gap", "method": {"name": "HSE06, without phonons or spin–orbit coupling", "program": "dft", "known_error": "In our tests on 44 magnetic insulators of 3d metals, HSE06 missed the measured gap, mostly an edge of absorption, by 0.7 eV on average, and was usually too wide."}, "notes": ["Whether the gap is direct is judged in the zone of the magnetic cell, which is twice as large as the crystal's primitive cell and folds its bands.", "HSE06 can hold up moments and open a false gap in a compound of more than divalent copper that is really a metal.", "The remaining notes are on the crystal's structure and ground state.", "r²SCAN can choose the wrong magnetic order, or give one to a crystal that really has none."], "values": {"band_gap_eV": 1.97, "gap_type": "indirect", "least_direct_gap_eV": 2.08, "sizes_of_the_largest_moments_within_atomic_spheres_μB": {"Cu": 0.55, "F": 0.2}}, "structure": {"cell": {"a": 4.655, "b": 4.839, "c": 4.952, "alpha": 97.47, "beta": 98.89, "gamma": 98.61}, "sites": [["Ba", "1a", 0, 0, 0], ["Cu", "1h", 0.5, 0.5, 0.5], ["F", "2i", 0.185, 0.5669, 0.282], ["F", "2i", 0.2782, 0.1919, 0.5661], ["F", "2i", 0.4235, 0.731, 0.8158]], "relaxed_in": "r²SCAN", "starting_structure": "a calculated one from the Open Quantum Materials Database"}, "ground_state": {"method": "r²SCAN", "program": "dft", "energy_above_hull_meV_per_atom": 2, "band_gap_eV": 0.38, "magnetic_order": "antiferromagnetic"}, "run_times": {"this_property": ["HSE06 single point with band energies (16 atoms, 40 k-points, bands at 5 k-points, spin-polarised): 49 s on 16 vCPUs (AMD EPYC)."]}}